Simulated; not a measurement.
{"formula": "TaW", "space_group": "Cmmm", "property": "optical response and colour of a metal", "method": {"name": "r²SCAN", "program": "dft", "known_error": "In our tests on 21 metals, its reflectance near 633 nm missed the measured one by 4 percentage points in the median, but by 19 to 28 in copper, TiN and AuAl₂, and in an earlier test by 38 in VN."}, "notes": ["The spectrum is that of independent particles, without local fields or spin–orbit coupling. The free electrons' damping isn't calculated, but taken as 0.1 eV. The transitions between bands are smeared by 0.1 eV, and their lifetimes, which would smooth peaks and dips, are left out.", "A reflectance is a flat surface's at normal incidence, and the colour is that of its mirror reflection in daylight. They and ε are means over polarisations. The film is free-standing and has that mean ε, and the sunlight is AM1.5G. The sphere is far smaller than the wavelength, and a value for a range is a mean over photon energy.", "The lowest plasmon is taken as the first energy at which ε₁ rises through zero with an ε₂ under 2, or under 5 if that zero is sharp. The strongest peak of energy loss can lie far higher. Over 8 eV ε₁ often grazes zero, so the plasmon can be many eV wide, and another zero could have counted. Its energy hasn't been tested against measurement."], "structure": {"cell": {"a": 3.226, "b": 4.607, "c": 4.518}, "sites": [["Ta", "2a", 0, 0, 0], ["W", "2c", 0.5, 0, 0.5]], "relaxed_in": "r²SCAN", "starting_structure": "a calculated one from the Materials Project"}, "values": {"unscreened_plasma_energy_of_free_electrons_eV": 7.77, "least_unscreened_plasma_energy_over_polarisations_eV": 7.7, "polarisation_of_plasmon_and_onset": "none, as they are those of the mean ε", "lowest_plasmon_eV": 21.73, "interband_onset_eV": null, "reflectance_percent": {"450 nm": 52, "550 nm": 55, "633 nm": 57, "650 nm": 57}, "permittivity_at_633_nm": {"ε1": -1.1, "ε2": 23}, "interband_ε2": {"0.5 eV": 38, "0.75 eV": 20, "1 eV": 17, "1.25 eV": 16, "1.5 eV": 20, "2 eV": 22, "3 eV": 18, "5 eV": 16}, "plasmonic_quality_−ε1/ε2_at_633_nm": 0.05, "colour_CIELAB": {"L*": 79, "a*": 1, "b*": 3, "C*": 3}, "sunlight_absorbed_by_an_opaque_piece_percent": 35, "daylight_through_a_10_nm_film_percent": 20, "width_of_hyperbolic_range_eV": 0.0, "absorption_of_a_small_sphere_in_water_um2_per_um3": {"400 to 700 nm": 12, "700 to 1350 nm": 5.2}, "mean_interband_ε2_from_800_to_2500_nm": 20}, "ground_state": {"method": "r²SCAN", "program": "dft", "energy_above_hull_meV_per_atom": 46, "magnetic_order": "none"}, "notes_on_the_results": {"notes": ["The DFT code found the electrons' ground state again for the spectrum, with its own PAW datasets, at the structure that an earlier build had relaxed. Since the spectrum nears the absorption edge of a shell in those datasets' cores, the DFT code then generated new datasets on the fly, with more valence electrons, and repeated the SCF. The spectrum is from those. The spectrum's ε₁ includes, at each photon energy, the part from the empty bands above those that are summed, and from the atoms' cores where their datasets allow that.", "The free electrons' plasma energy is 7.77 eV (7.8 along a, 7.9 along b and 7.7 along c). The mean ε₁ first rises through zero at 2.37 eV, but with an ε₂ of 20 that is too damped to count as a plasmon. The lowest zero that is sharp, or has little loss, is the plasmon at 21.73 eV.", "Up to 8 eV, the mean ε₂ of the transitions between bands has local peaks of 23 at 1.8 eV and 19 at 5.4 eV. It is already over 1 at 0.3 eV, the lowest energy that is looked at, so no onset is given. A clear window, in which it stays under 1 just above the plasmon, is looked for only where the plasmon lies under 5 eV.", "At 633 nm, depending on the polarisation, it reflects 58% along a, 55% along b and 58% along c, a contrast of 3 points.", "The absorption of a small sphere of it in water has no strong, clear peak between 0.5 and 5 eV, but rises to 27 μm² per μm³ by 5 eV. The sphere's plasmon needs ε₁ near −3.5 and a small ε₂.", "From 2.16 eV to 3.59 eV, ε₁ is negative for one polarisation and positive for another, and that is the widest of several such stretches. But to count as hyperbolic it has to be larger in size than ε₂ in both, and no such range is 0.05 eV wide. Within that stretch it comes nearest at 3.31 eV, where ε is 0.30 + 19i along a, 2.0 + 18i along b and −2.1 + 18i along c.", "ε₁ only grazes zero at the plasmon of 21.73 eV, so a small change in ε₁ would remove that crossing. At energies just above the plasmon it stays under 0.01, and it turns negative again at 22.05 eV. Its widest positive stretch after that is from 22.72 eV to the spectrum's end, at 24.00 eV.", "The remaining notes are on the crystal's structure and ground state.", "The crystal lies 46 meV per atom above another structure of this formula, one from OQMD in space group Imma."]}, "run_times": {"this_property": ["r²SCAN single point with independent-particle optics (2 atoms, 1,680 k-points, 21 empty bands, k·p interpolation between 840 of the k-points): 22 s on 16 vCPUs (Intel Xeon)."]}}